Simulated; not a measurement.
{"formula": "AgBePO4", "space_group": "I-4", "property": "band gap", "method": {"name": "HSE06, without phonons or spin–orbit coupling, but for the values that name the coupling", "program": "dft", "known_error": "In our tests on crystals other than halides to which it gave 4 to 6 eV, HSE06 missed 14 measured band gaps by 0.4 eV on average, nearly always too narrow, and 28 edges of absorption by as much, either way."}, "notes": ["HSE06's band edges were sought on its k-mesh, at points where the ground state's bands lie at or near their edges, and where its own levels pointed to a narrower gap. So a place that symmetry doesn't fix is usually taken from those bands, and is only rough.", "Coordinates of k are in the reciprocal axes of the conventional cell."], "caution": "The crystal's structure or ground state is in some doubt; see the notes after the results.", "structure": {"cell": {"a": 4.817, "c": 7.154}, "sites": [["Ag", "2a", 0, 0, 0], ["Be", "2b", 0, 0, 0.5], ["P", "2c", 0, 0.5, 0.25], ["O", "8g", 0.1077, 0.2593, 0.3715]], "relaxed_in": "r²SCAN", "starting_structure": "a calculated one from the Alexandria database"}, "values": {"band_gap_eV": 4.55, "gap_type": "indirect", "valence_top_at": "near k = (0.13, 0.66, 0)", "conduction_bottom_at": "Γ", "least_direct_gap_eV": 5.12, "least_direct_gap_at": "Γ", "band_gap_with_spin_orbit_eV": 4.49}, "ground_state": {"method": "r²SCAN", "program": "dft", "energy_above_hull_meV_per_atom": 32, "band_gap_eV": 3.18, "magnetic_order": "none"}, "notes_on_the_results": {"notes": ["The gap with spin–orbit coupling is HSE06's, less the 0.06 eV that the coupling takes from the gap in r²SCAN on this structure.", "The remaining notes are on the crystal's structure and ground state.", "The crystal lies 32 meV per atom above another structure of this formula, in space group P2_1/c."]}, "run_times": {"this_property": ["HSE06 single point with band energies (7 atoms, 4×4×4 k-mesh, bands at 1 k-point): 6 s on 16 vCPUs (Intel Xeon).", "r²SCAN+SOC single point with band energies (7 atoms, 5×5×5 k-mesh, with a search for the band edges over many further k-points): 7 s on 16 vCPUs (Intel Xeon).", "Together these used 3.5 vCPU-minutes.", "Of these, the runs added for a study of the band edges with spin–orbit coupling (methods run: r²SCAN+SOC) used 1.9 vCPU-minutes.", "A calculation may also rest on runs that weren't added for it."]}}